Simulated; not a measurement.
{"step": "HfH(NH2)CpCl2* → Hf(NH2)CpCl2* + H*", "abbreviations": {"Cp": "cyclopentadienyl, C5H5"}, "face": "HfN(100)", "about": "Part of a network of reactions for the thermal atomic layer deposition of HfN on itself. The slab was cut from the crystal at rev-vdW-DF2's lattice (a = 4.529 Å), and is 6.9 Å thick, with its lowest 50% of atoms held and Hf and N outermost. In rev-vdW-DF2 it had the lowest surface energy of 6 endings with the film's own formula, of 6 low-index faces that aren't polar, each in its smallest cell. In rev-vdW-DF2's tests of this slab with Cl, CO and an adatom, a finer k-mesh than the energies' moved an energy of adsorption by up to 0.02 eV (1.1%), a wider cell (where the site was the same) by 0.01 eV (0.6%), and more held layers by 0.07 eV (3.0%), where the percentages are of those energies' mean size. Its low work function can bring the program's warning of density in the vacuum, but 7.5 Å more vacuum moved the energies of NH₃, NH₂ and Br by at most 0.001 eV (0.1% of their binding). Vibrations are taken on a rigid slab, so by the reduced mass the stretch of a bond to one of its N, other than H's, can be a quarter or more too low.", "method": "Plane-wave PAW DFT in our DFT code. rev-vdW-DF2 made the structures and vibrations, from starts that learned potentials proposed, and r²SCAN+rVV10, optB88-vdW and RPBE are single points on those structures. optB88-vdW is close kin to rev-vdW-DF2, so their agreement shows little, and RPBE has no dispersion, so it binds large fragments too weakly. A star marks what is adsorbed. Each fragment is alone in its cell on a clean face, where a film that grows is crowded and rough. Energies are electronic, with no zero-point energy unless they say so. The slab is Hf40N40, with its lowest 40 atoms held, in a cell of 1.03 nm² by 27.5 Å, with a dipole correction. Its k-mesh is 2×2 shifted for structures and 3×3 for energies, which are extrapolated from a Gaussian smearing of 0.2 eV. Each energy had a search for lower electronic states. rev-vdW-DF2's also tested for a magnet, and the other methods have spin only where it found one. Wavenumbers are with the slab held still, so by the reduced mass the stretch of a bond to one of its atoms is too low, by up to about half where that atom is much the lighter. Reactants and products are each at their lowest found, and apart, from runs that aren't among those timed here. Atoms count as bonded within 1.22 times the sum of their covalent radii plus 0.1 Å, and hollows of different stacking aren't told apart.", "search": "The learned potential PET-MAD began 18 scans and 40 guesses with the bonds half made, and refined the lowest, which it also tried at 24 other places. Another learned potential climbed from 32 copies of the lowest tops. DFT tried 2 of the lowest paths, and a lower one may exist. Moves between sites and conformers are taken to be faster than the step. One calculator jumped between all these structures, which is the likely cause of any warning on its trajectory's energy.", "known_errors": ["Against 15 barriers of small molecules on Ru, Rh, Ir and NiAl, derived from measurements (three are those of functionals that match molecular beams, one of them RPBE), the mean absolute error was 0.41 eV (46% of the mean size) in rev-vdW-DF2, 0.50 (55%) in r²SCAN+rVV10, 0.35 (39%) in optB88-vdW and 0.16 (18%) in RPBE. On average rev-vdW-DF2 put the 7 from the gas 0.56 eV (77%) too low, the 5 splittings on the surface 0.29 eV (31%) too low and the 3 recombinations 0.28 eV (22%) too high. In rev-vdW-DF2, 29 differences between them of over 0.2 eV (0.87 on average) were 58% off, and 86% had the right sign. So rev-vdW-DF2 missed our pass mark (0.2 eV and 25%, with differences under 50% off and 85% right in sign). RPBE met it. Trends between faces are barely tested. No measured case had a halogen, a precursor or a large ligand, or was on Mo or a silicide.", "In all 26 whole reactions that were checked against tabulated enthalpies (of metal halides, carbonyls and RuO₄), all four methods put the way from the gaseous precursor to the film too far uphill, by a mean 1.6 to 1.9 eV a molecule (47% to 57% of the mean size). Their spread doesn't show this error, and how it's shared among the steps is unknown.", "A random 162 steps were searched again on PET-MAD alone, about three times as hard and from another seed. In rev-vdW-DF2 its top was over 0.1 eV lower (about 14% of a typical barrier) in 24, and that much higher in 11. Only 10 of the lower ones were converged saddles that lead to the products, and those were at most 0.5 eV lower.", "As a test of the program alone, VASP made r²SCAN+rVV10 single points on the same structures for 1099 steps of smaller fragments without spin. Its barriers differed from our DFT code's by a mean 0.004 eV (0.6% of their mean size), and by at most 0.03."], "outcome": "The top is a saddle that was converged on DFT's forces, with a negative curvature along its mode. DFT relaxations from its two sides gave the structures before and after it. Those could stop at 0.05 eV/Å, so either may be a shelf and no true minimum.", "top_above_the_reactants_eV": {"rev-vdW-DF2": 0.92, "r²SCAN+rVV10": 0.93, "optB88-vdW": 0.91, "RPBE": 0.98, "range": "0.07 eV, 7% of their mean size (0.02 eV without RPBE)"}, "reaction_energy_eV": {"rev-vdW-DF2": 0.3, "r²SCAN+rVV10": 0.2, "optB88-vdW": 0.26, "RPBE": 0.5, "range": "0.30 eV, 95% of their mean size (0.10 eV without RPBE)", "signs": "agree"}, "rates": {"about": "By transition-state theory, at kT/h over the highest in free energy of the top and the two sides, with no tunnelling, diffusion or count of equivalent paths. Where two fragments meet, a constant is per site, and is to be multiplied by both coverages. The adsorbate's atoms vibrate harmonically on a rigid slab, with imaginary modes and those under 50 cm⁻¹ raised to that, which understates the entropy of what is loosely bound.", "°C": [200, 300, 400], "forward": {"rev-vdW-DF2_zero_point_change_to_the_top_eV": -0.07, "rev-vdW-DF2_prefactor_over_the_top_at_300_°C_per_s": "4.8e+12", "log10_rate_constant_per_s": {"rev-vdW-DF2": [3.5, 5.2, 6.3], "r²SCAN+rVV10": [3.5, 5.1, 6.3], "optB88-vdW": [3.7, 5.3, 6.4], "RPBE": [2.9, 4.6, 5.9], "range": [0.8, 0.7, 0.5], "range_without_RPBE": [0.2, 0.2, 0.1]}}, "backward": {"rev-vdW-DF2_zero_point_change_to_the_top_eV": 0.0, "rev-vdW-DF2_prefactor_over_the_top_at_300_°C_per_s": "9.4e+12", "log10_rate_constant_per_s": {"rev-vdW-DF2": [6.3, 7.5, 8.3], "r²SCAN+rVV10": [5.1, 6.5, 7.5], "optB88-vdW": [6.1, 7.3, 8.2], "RPBE": [7.8, 8.7, 9.4], "range": [2.7, 2.2, 1.9], "range_without_RPBE": [1.2, 1.0, 0.8]}}}, "in_rev-vdW-DF2": {"apart": {"HfH(NH2)CpCl2*": "Hf to 4 Hf and 1 N; Cl to 1 Hf (×2); H to 1 Hf; N to 1 Hf", "Hf(NH2)CpCl2*": "Hf to 4 Hf and 1 N; C to 1 Hf; Cl to 1 Hf (×2); N to 1 Hf", "H*": "H to 1 Hf"}, "along_the_path": {"before": {"eV_against_the_top_on_the_structures_mesh": -0.94, "parting_Hf1–H14_Å": 1.93, "bonded": "Hf to 4 Hf and 1 N; Cl to 1 Hf (×2); H to 1 Hf; N to 1 Hf"}, "top": {"eV_against_the_top_on_the_structures_mesh": 0.0, "parting_Hf1–H14_Å": 3.05, "bonded": "Hf to 4 Hf and 1 N; Cl to 1 Hf (×2); H to 1 Hf; N to 1 Hf"}, "after": {"eV_against_the_top_on_the_structures_mesh": -0.64, "parting_Hf1–H14_Å": 4.84, "bonded": "Hf to 4 Hf and 1 N; C to 1 Hf; Cl to 1 Hf (×2); H to 1 Hf; N to 1 Hf"}}, "at_the_top": {"bonds_to_the_slab_Å": {"Hf1–N(s)": [2.38], "Hf1–Hf(s)": [3.15, 3.33, 3.48, 3.62], "Cl12–Hf(s)": [2.54], "Cl13–Hf(s)": [2.58], "H14–Hf(s)": [1.97], "N15–Hf(s)": [2.22]}, "own_bonds_Å": {"Hf1–C2": 2.54, "Hf1–C4": 2.57, "C2–C4": 1.41, "Hf1–C6": 2.54, "C4–C6": 1.42, "Hf1–C8": 2.51, "C6–C8": 1.42, "Hf1–C10": 2.5, "C2–C10": 1.42, "C8–C10": 1.42, "Hf1–Cl12": 2.63, "Hf1–Cl13": 2.63, "Hf1–N15": 2.23}, "bader_charge_e": -1.2, "bader_charges_e": {"Hf1": 1.88, "C2": -0.15, "C4": -0.13, "C6": -0.15, "C8": -0.14, "C10": -0.15, "Cl12": -0.71, "Cl13": -0.71, "N15": -1.31}, "work_function_eV": {"clean": 2.87, "with_it": 3.29}, "d_band_centre_of_the_bonded_atoms_when_clean_eV": 1.45, "largest_move_of_a_slab_atom_Å": 0.23, "wavenumbers_cm-1": "392i 44 53 63 77 95 113 139 145 177 206 220 230 250 259 273 282 417 452 496 592 601 688 712 748 776 792 807 831 835 878 897 1002 1010 1051 1055 1128 1244 1320 1363 1370 1424 1433 1491 3118 3133 3146 3156 3167 3351 3457", "structure_Å": "Hf1 0.00 0.00 2.49; C2 -1.26 -1.71 3.88; H3 -1.84 -2.49 3.39; C4 -1.74 -0.46 4.32; H5 -2.77 -0.11 4.21; C6 -0.67 0.26 4.92; H7 -0.72 1.26 5.33; C8 0.47 -0.58 4.88; H9 1.46 -0.32 5.25; C10 0.12 -1.78 4.23; H11 0.78 -2.61 4.00; Cl12 2.52 -0.76 2.49; Cl13 1.26 2.31 2.59; H14 -0.31 -2.92 1.64; N15 -1.65 1.48 2.20; H16 -1.34 2.43 2.43; H17 -2.49 1.30 2.74; Hf(s) -0.78 -1.85 0.06; Hf(s) 1.24 2.32 0.00; Hf(s) -1.84 1.25 0.00; Hf(s) 2.27 -0.77 -0.04; N(s) 0.22 0.26 0.13"}}, "run_times": ["a search for a fragment's poses with the learned potential PET-MAD (97 atoms): 653 s on 16 vCPUs (Intel Xeon).", "a search for a step's saddles with the learned potential PET-MAD (97 atoms): 1,698 s on 16 vCPUs (Intel Xeon).", "rev-vdW-DF2 search for a saddle and its ends in our DFT code, with the learned potential PET-MAD choosing the steps (97 atoms): 2,077 s on 16 vCPUs (Intel Xeon).", "rev-vdW-DF2 relaxation of a slab in our DFT code (80 atoms): 41 s on 16 vCPUs (AMD EPYC).", "rev-vdW-DF2 single point on a slab in our DFT code, with a search for lower electronic states, 3 runs (80 to 97 atoms): 36 to 578 s each on 16 vCPUs (AMD EPYC).", "r²SCAN+rVV10 single point on a slab in our DFT code, with a search for lower electronic states, 2 runs (80 to 97 atoms): 328 to 461 s each on 16 vCPUs (Intel Xeon).", "optB88-vdW single point on a slab in our DFT code, with a search for lower electronic states, 2 runs (80 to 97 atoms): 99 to 167 s each on 16 vCPUs (Intel Xeon).", "RPBE single point on a slab in our DFT code, with a search for lower electronic states, 2 runs (80 to 97 atoms): 105 to 116 s each on 16 vCPUs (Intel Xeon).", "searches for saddles and their ends with a learned potential, and not DFT (97 atoms): 21 s on one shared H100.", "rev-vdW-DF2 force constants of an adsorbate by finite differences in our DFT code, 3 runs (97 atoms): 770 to 855 s each on 16 vCPUs (AMD EPYC, Intel Xeon)."]}